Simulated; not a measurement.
{"series": "Reduction of M(IV) with 1 × fluoride, at a net charge of +2, to M(III), with no proton", "what_changes": "the element M", "about": "These values are gathered from the members' own records, and the series may have further members that aren't given here. A pair of members is compared in the methods that have both. The methods disagree on it if two put it in opposite orders, each by more than any stated margin, and it's otherwise too close to tell if one is within that margin. Signs are counted likewise. A percentage is null where the mean size is within the margin. Agreement between methods doesn't show that they're right.", "quantities": [{"quantity": "standard potential against the hydrogen electrode, in V, with 12 outer waters", "methods_and_checks": ["Single points in def2-TZVPD and SMD water, with any CCSD(T) in a local approximation (DLPNO) and near its basis limit, on B3LYP-D4's structures and vibrations of the lowest forms that a learned potential proposed, at 25 °C. Any CCSD(T) has ωB97M-V's outer waters. All methods share their arrangements, which scatter by about 6 kJ/mol a solute, so small differences between members may be chance. Against 76 potentials that were measured, or follow from measured constants, ωB97M-V's values with 12 outer waters were 0.20 V off on average (34% of their mean size), with a mean error of +0.12. The other methods' average misses were: PBE0-D3(BJ) 0.19, r²SCAN-D4 0.31, CCSD(T) 0.08 (on 12). Between like-charged cases that differ only in the ion or the ligand, the 104 changes were off by 35% of their measured mean size, and 96% of the 83 of 0.2 V or more had the right sign. Within one oxidation state, the 46 changes were off by 14% of their measured mean size, and 100% of the 35 of 0.2 V or more had the right sign. The check of ωB97M-V, whose marks were 0.3 V, 50% and 85%, was passed."], "members": [{"member": "Ti", "note": "[TiF(OH)(H₂O)₄]²⁺ + e⁻ ⇌ [TiF(OH)(H₂O)₄]⁺. Its record lists a doubt.", "ωB97M-V": 0.25, "PBE0-D3(BJ)": 0.11, "r²SCAN-D4": -0.39}, {"member": "Ru", "note": "[RuF(OH)(H₂O)₄]²⁺ + e⁻ ⇌ [RuF(OH)(H₂O)₄]⁺.", "ωB97M-V": 1.22, "PBE0-D3(BJ)": 1.0, "r²SCAN-D4": 0.57}], "agreement": {"margin": 0.05, "all methods": {"on_each_member's_sign": {"agree": 1, "disagree": 1}, "on_each_pair's_order": {"agree": 1, "disagree": 0}}, "PBE0-D3(BJ) against ωB97M-V": {"on_each_member's_sign": {"agree": 2, "disagree": 0}, "on_each_pair's_order": {"agree": 1, "disagree": 0}, "mean_difference": -0.18, "mean_absolute_difference_as_percent_of_the_mean_size": 24.5, "mean_absolute_difference_in_changes_between_members_as_percent_of_their_mean_size": 8.2}, "r²SCAN-D4 against ωB97M-V": {"on_each_member's_sign": {"agree": 1, "disagree": 1}, "on_each_pair's_order": {"agree": 1, "disagree": 0}, "mean_difference": -0.645, "mean_absolute_difference_as_percent_of_the_mean_size": 87.8, "mean_absolute_difference_in_changes_between_members_as_percent_of_their_mean_size": 1.0}}}, {"quantity": "standard potential against the hydrogen electrode, in V, with no outer waters", "methods_and_checks": ["Single points in def2-TZVPD and SMD water, with any CCSD(T) in a local approximation (DLPNO) and near its basis limit, on B3LYP-D4's structures and vibrations of the lowest forms that a learned potential proposed, at 25 °C. Each species' form was chosen by ωB97M-V, allowing for outer waters, and so needn't be its lowest without them, or in another method. Against 76 potentials that were measured, or follow from measured constants, ωB97M-V's values with no outer waters were 0.47 V off on average (83% of their mean size), with a mean error of +0.43. The other methods' average misses were: PBE0-D3(BJ) 0.36, r²SCAN-D4 0.27, LC-ωPBE-D3(BJ) 0.44, CCSD(T) 0.29 (on 12). Between like-charged cases that differ only in the ion or the ligand, the 104 changes were off by 29% of their measured mean size, and 99% of the 83 of 0.2 V or more had the right sign. Within one oxidation state, the 46 changes were off by 18% of their measured mean size, and 100% of the 35 of 0.2 V or more had the right sign. The check of ωB97M-V, whose marks were 0.3 V, 50% and 85%, was missed."], "members": [{"member": "Ti", "note": "[TiF(OH)(H₂O)₄]²⁺ + e⁻ ⇌ [TiF(OH)(H₂O)₄]⁺. Its record lists a doubt.", "ωB97M-V": 0.69, "PBE0-D3(BJ)": 0.39, "r²SCAN-D4": -0.06, "LC-ωPBE-D3(BJ)": 0.6}, {"member": "Ru", "note": "[RuF(OH)(H₂O)₄]²⁺ + e⁻ ⇌ [RuF(OH)(H₂O)₄]⁺.", "ωB97M-V": 1.78, "PBE0-D3(BJ)": 1.34, "r²SCAN-D4": 0.96, "LC-ωPBE-D3(BJ)": 1.5}], "agreement": {"margin": 0.05, "all methods": {"on_each_member's_sign": {"agree": 1, "disagree": 1}, "on_each_pair's_order": {"agree": 1, "disagree": 0}}, "PBE0-D3(BJ) against ωB97M-V": {"on_each_member's_sign": {"agree": 2, "disagree": 0}, "on_each_pair's_order": {"agree": 1, "disagree": 0}, "mean_difference": -0.37, "mean_absolute_difference_as_percent_of_the_mean_size": 30.0, "mean_absolute_difference_in_changes_between_members_as_percent_of_their_mean_size": 12.8}, "r²SCAN-D4 against ωB97M-V": {"on_each_member's_sign": {"agree": 1, "disagree": 1}, "on_each_pair's_order": {"agree": 1, "disagree": 0}, "mean_difference": -0.785, "mean_absolute_difference_as_percent_of_the_mean_size": 63.6, "mean_absolute_difference_in_changes_between_members_as_percent_of_their_mean_size": 6.4}, "LC-ωPBE-D3(BJ) against ωB97M-V": {"on_each_member's_sign": {"agree": 2, "disagree": 0}, "on_each_pair's_order": {"agree": 1, "disagree": 0}, "mean_difference": -0.185, "mean_absolute_difference_as_percent_of_the_mean_size": 15.0, "mean_absolute_difference_in_changes_between_members_as_percent_of_their_mean_size": 17.4}}}]}